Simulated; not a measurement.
{"series": "insertion in a surface bond, as a guest atom changes (reaction: SiCl₂(g) + Cl* → SiCl₃*; crystal: Si; face: (001)-2×1; cover of the other sites: Cl; at a surface Si atom)", "what_changes": "a guest atom", "about": "These values are gathered from the members' own records, and the series may have further members that aren't given here. A pair of members is compared in the methods that have both. The methods disagree on it if two put it in opposite orders, each by more than any stated margin, and it's otherwise too close to tell if one is within that margin. Signs are counted likewise. A percentage is null where the mean size is within the margin. Agreement between methods doesn't show that they're right.", "quantities": [{"quantity": "the barrier from the lowest earlier minimum on the surface to the saddle, in eV", "methods_and_checks": [{"for": ["none", "with one C atom just under the site", "with one Ge atom just under the site"], "about": "Plane-wave PAW DFT on slabs in the DFT code, with no zero-point terms. A learned potential proposed the structures, r²SCAN+rVV10 converged them, and any other method is a single point on those. This sort of step hasn't been checked against measurements. Where 17 of our saddles' energies from the gas were set against experiments, mostly for small molecules on silicon and metals, r²SCAN+rVV10 was off by 0.38 eV on average (70% of their mean size), and too low in 16. On the same structures the error was 0.30 eV (55%) in rev-vdW-DF2, 0.28 eV (51%) in RPBE. RPBE has no dispersion term, so can put a state that dispersion binds, as it does a large adsorbed molecule, far too high. The methods' agreement is therefore also counted without it. A value “on a cluster” is a hybrid's on the slab, corrected to the named method on a cluster that is cut from it, and so isn't independent of that hybrid's."}, {"for": ["with one P atom just under the site"], "about": "Plane-wave PAW DFT on slabs in the DFT code, with no zero-point terms. A learned potential proposed the structures, r²SCAN+rVV10 converged them, and any other method is a single point on those. This sort of step hasn't been checked against measurements. Where 17 of our saddles' energies from the gas were set against experiments, mostly for small molecules on silicon and metals, r²SCAN+rVV10 was off by 0.38 eV on average (70% of their mean size), and too low in 16. On the same structures the error was 0.30 eV (55%) in rev-vdW-DF2, 0.28 eV (51%) in RPBE. RPBE has no dispersion term, so can put a state that dispersion binds, as it does a large adsorbed molecule, far too high. The methods' agreement is therefore also counted without it."}], "members": [{"member": "none", "r²SCAN+rVV10": 0.31, "CCSD(T) on a cluster": 0.54, "HSE06-D3(BJ)": 0.33, "rev-vdW-DF2": 0.37, "RPBE": 0.85, "ωB97M-V": 0.53}, {"member": "with one C atom just under the site", "r²SCAN+rVV10": 0.29, "CCSD(T) on a cluster": 0.48, "HSE06-D3(BJ)": 0.26, "rev-vdW-DF2": 0.33, "RPBE": 0.99, "ωB97M-V": 0.44}, {"member": "with one Ge atom just under the site", "r²SCAN+rVV10": 0.3, "CCSD(T) on a cluster": 0.54, "HSE06-D3(BJ)": 0.32, "rev-vdW-DF2": 0.36, "RPBE": 0.84, "ωB97M-V": 0.52}, {"member": "with one P atom just under the site", "note": "The program warned of one of its states in HSE06-D3(BJ).", "r²SCAN+rVV10": 0.15, "HSE06-D3(BJ)": 0.17, "rev-vdW-DF2": 0.25, "RPBE": 0.84}], "agreement": {"margin": 0.03, "all methods but CCSD(T) on a cluster and RPBE": {"on_each_member's_sign": {"agree": 4, "disagree": 0}, "on_each_pair's_order": {"agree": 3, "disagree": 0, "too_close_to_tell": 3}}, "all methods": {"on_each_member's_sign": {"agree": 4, "disagree": 0}, "on_each_pair's_order": {"agree": 1, "disagree": 2, "too_close_to_tell": 3}}, "HSE06-D3(BJ) against r²SCAN+rVV10": {"on_each_member's_sign": {"agree": 4, "disagree": 0}, "on_each_pair's_order": {"agree": 3, "disagree": 0, "too_close_to_tell": 3}, "mean_difference": 0.0075, "mean_absolute_difference_as_percent_of_the_mean_size": 8.6, "mean_absolute_difference_in_changes_between_members_as_percent_of_their_mean_size": 30.6}, "rev-vdW-DF2 against r²SCAN+rVV10": {"on_each_member's_sign": {"agree": 4, "disagree": 0}, "on_each_pair's_order": {"agree": 3, "disagree": 0, "too_close_to_tell": 3}, "mean_difference": 0.065, "mean_absolute_difference_as_percent_of_the_mean_size": 24.8, "mean_absolute_difference_in_changes_between_members_as_percent_of_their_mean_size": 36.7}, "ωB97M-V against r²SCAN+rVV10": {"on_each_member's_sign": {"agree": 3, "disagree": 0}, "on_each_pair's_order": {"agree": 0, "disagree": 0, "too_close_to_tell": 3}, "mean_difference": 0.197, "mean_absolute_difference_as_percent_of_the_mean_size": 65.6, "mean_absolute_difference_in_changes_between_members_as_percent_of_their_mean_size": null}, "RPBE against r²SCAN+rVV10": {"on_each_member's_sign": {"agree": 4, "disagree": 0}, "on_each_pair's_order": {"agree": 1, "disagree": 0, "too_close_to_tell": 5}, "mean_difference": 0.617, "mean_absolute_difference_as_percent_of_the_mean_size": 235.2, "mean_absolute_difference_in_changes_between_members_as_percent_of_their_mean_size": 128.6}, "CCSD(T) on a cluster against r²SCAN+rVV10": {"on_each_member's_sign": {"agree": 3, "disagree": 0}, "on_each_pair's_order": {"agree": 0, "disagree": 0, "too_close_to_tell": 3}, "mean_difference": 0.22, "mean_absolute_difference_as_percent_of_the_mean_size": 73.3, "mean_absolute_difference_in_changes_between_members_as_percent_of_their_mean_size": null}}}, {"quantity": "the largest rise on the whole way from the reactants to the products, any desorption included, in eV", "methods_and_checks": [{"for": ["none", "with one C atom just under the site", "with one Ge atom just under the site"], "about": "Plane-wave PAW DFT on slabs in the DFT code, with no zero-point terms. A learned potential proposed the structures, r²SCAN+rVV10 converged them, and any other method is a single point on those. This sort of step hasn't been checked against measurements. Where 17 of our saddles' energies from the gas were set against experiments, mostly for small molecules on silicon and metals, r²SCAN+rVV10 was off by 0.38 eV on average (70% of their mean size), and too low in 16. On the same structures the error was 0.30 eV (55%) in rev-vdW-DF2, 0.28 eV (51%) in RPBE. RPBE has no dispersion term, so can put a state that dispersion binds, as it does a large adsorbed molecule, far too high. The methods' agreement is therefore also counted without it. A value “on a cluster” is a hybrid's on the slab, corrected to the named method on a cluster that is cut from it, and so isn't independent of that hybrid's."}, {"for": ["with one P atom just under the site"], "about": "Plane-wave PAW DFT on slabs in the DFT code, with no zero-point terms. A learned potential proposed the structures, r²SCAN+rVV10 converged them, and any other method is a single point on those. This sort of step hasn't been checked against measurements. Where 17 of our saddles' energies from the gas were set against experiments, mostly for small molecules on silicon and metals, r²SCAN+rVV10 was off by 0.38 eV on average (70% of their mean size), and too low in 16. On the same structures the error was 0.30 eV (55%) in rev-vdW-DF2, 0.28 eV (51%) in RPBE. RPBE has no dispersion term, so can put a state that dispersion binds, as it does a large adsorbed molecule, far too high. The methods' agreement is therefore also counted without it."}], "members": [{"member": "none", "r²SCAN+rVV10": 0.31, "CCSD(T) on a cluster": 0.54, "HSE06-D3(BJ)": 0.33, "rev-vdW-DF2": 0.37, "RPBE": 1.0, "ωB97M-V": 0.53}, {"member": "with one C atom just under the site", "r²SCAN+rVV10": 0.29, "CCSD(T) on a cluster": 0.48, "HSE06-D3(BJ)": 0.26, "rev-vdW-DF2": 0.33, "RPBE": 1.16, "ωB97M-V": 0.44}, {"member": "with one Ge atom just under the site", "r²SCAN+rVV10": 0.3, "CCSD(T) on a cluster": 0.54, "HSE06-D3(BJ)": 0.32, "rev-vdW-DF2": 0.36, "RPBE": 0.98, "ωB97M-V": 0.52}, {"member": "with one P atom just under the site", "note": "The program warned of one of its states in HSE06-D3(BJ).", "r²SCAN+rVV10": 0.15, "HSE06-D3(BJ)": 0.17, "rev-vdW-DF2": 0.25, "RPBE": 1.0}], "agreement": {"margin": 0.03, "all methods but CCSD(T) on a cluster and RPBE": {"on_each_member's_sign": {"agree": 4, "disagree": 0}, "on_each_pair's_order": {"agree": 3, "disagree": 0, "too_close_to_tell": 3}}, "all methods": {"on_each_member's_sign": {"agree": 4, "disagree": 0}, "on_each_pair's_order": {"agree": 1, "disagree": 2, "too_close_to_tell": 3}}, "HSE06-D3(BJ) against r²SCAN+rVV10": {"on_each_member's_sign": {"agree": 4, "disagree": 0}, "on_each_pair's_order": {"agree": 3, "disagree": 0, "too_close_to_tell": 3}, "mean_difference": 0.0075, "mean_absolute_difference_as_percent_of_the_mean_size": 8.6, "mean_absolute_difference_in_changes_between_members_as_percent_of_their_mean_size": 30.6}, "rev-vdW-DF2 against r²SCAN+rVV10": {"on_each_member's_sign": {"agree": 4, "disagree": 0}, "on_each_pair's_order": {"agree": 3, "disagree": 0, "too_close_to_tell": 3}, "mean_difference": 0.065, "mean_absolute_difference_as_percent_of_the_mean_size": 24.8, "mean_absolute_difference_in_changes_between_members_as_percent_of_their_mean_size": 36.7}, "ωB97M-V against r²SCAN+rVV10": {"on_each_member's_sign": {"agree": 3, "disagree": 0}, "on_each_pair's_order": {"agree": 0, "disagree": 0, "too_close_to_tell": 3}, "mean_difference": 0.197, "mean_absolute_difference_as_percent_of_the_mean_size": 65.6, "mean_absolute_difference_in_changes_between_members_as_percent_of_their_mean_size": null}, "RPBE against r²SCAN+rVV10": {"on_each_member's_sign": {"agree": 4, "disagree": 0}, "on_each_pair's_order": {"agree": 1, "disagree": 0, "too_close_to_tell": 5}, "mean_difference": 0.772, "mean_absolute_difference_as_percent_of_the_mean_size": 294.3, "mean_absolute_difference_in_changes_between_members_as_percent_of_their_mean_size": 149.0}, "CCSD(T) on a cluster against r²SCAN+rVV10": {"on_each_member's_sign": {"agree": 3, "disagree": 0}, "on_each_pair's_order": {"agree": 0, "disagree": 0, "too_close_to_tell": 3}, "mean_difference": 0.22, "mean_absolute_difference_as_percent_of_the_mean_size": 73.3, "mean_absolute_difference_in_changes_between_members_as_percent_of_their_mean_size": null}}}, {"quantity": "the saddle's energy from the gas, in eV", "methods_and_checks": [{"for": ["none", "with one C atom just under the site", "with one Ge atom just under the site"], "about": "Plane-wave PAW DFT on slabs in the DFT code, with no zero-point terms. A learned potential proposed the structures, r²SCAN+rVV10 converged them, and any other method is a single point on those. This sort of step hasn't been checked against measurements. Where 17 of our saddles' energies from the gas were set against experiments, mostly for small molecules on silicon and metals, r²SCAN+rVV10 was off by 0.38 eV on average (70% of their mean size), and too low in 16. On the same structures the error was 0.30 eV (55%) in rev-vdW-DF2, 0.28 eV (51%) in RPBE. RPBE has no dispersion term, so can put a state that dispersion binds, as it does a large adsorbed molecule, far too high. The methods' agreement is therefore also counted without it. A value “on a cluster” is a hybrid's on the slab, corrected to the named method on a cluster that is cut from it, and so isn't independent of that hybrid's."}, {"for": ["with one P atom just under the site"], "about": "Plane-wave PAW DFT on slabs in the DFT code, with no zero-point terms. A learned potential proposed the structures, r²SCAN+rVV10 converged them, and any other method is a single point on those. This sort of step hasn't been checked against measurements. Where 17 of our saddles' energies from the gas were set against experiments, mostly for small molecules on silicon and metals, r²SCAN+rVV10 was off by 0.38 eV on average (70% of their mean size), and too low in 16. On the same structures the error was 0.30 eV (55%) in rev-vdW-DF2, 0.28 eV (51%) in RPBE. RPBE has no dispersion term, so can put a state that dispersion binds, as it does a large adsorbed molecule, far too high. The methods' agreement is therefore also counted without it."}], "members": [{"member": "none", "r²SCAN+rVV10": 0.03, "CCSD(T) on a cluster": 0.25, "HSE06-D3(BJ)": -0.04, "rev-vdW-DF2": 0.11, "RPBE": 1.0, "ωB97M-V": 0.21}, {"member": "with one C atom just under the site", "r²SCAN+rVV10": -0.02, "CCSD(T) on a cluster": 0.17, "HSE06-D3(BJ)": -0.15, "rev-vdW-DF2": 0.04, "RPBE": 1.16, "ωB97M-V": 0.09}, {"member": "with one Ge atom just under the site", "r²SCAN+rVV10": 0.03, "CCSD(T) on a cluster": 0.24, "HSE06-D3(BJ)": -0.05, "rev-vdW-DF2": 0.11, "RPBE": 0.98, "ωB97M-V": 0.21}, {"member": "with one P atom just under the site", "note": "The program warned of one of its states in HSE06-D3(BJ).", "r²SCAN+rVV10": -0.13, "HSE06-D3(BJ)": -0.25, "rev-vdW-DF2": -0.01, "RPBE": 1.0}], "agreement": {"margin": 0.03, "all methods but CCSD(T) on a cluster and RPBE": {"on_each_member's_sign": {"agree": 0, "disagree": 3, "too_close_to_tell": 1}, "on_each_pair's_order": {"agree": 5, "disagree": 0, "too_close_to_tell": 1}}, "all methods": {"on_each_member's_sign": {"agree": 0, "disagree": 4}, "on_each_pair's_order": {"agree": 1, "disagree": 2, "too_close_to_tell": 3}}, "HSE06-D3(BJ) against r²SCAN+rVV10": {"on_each_member's_sign": {"agree": 1, "disagree": 0, "too_close_to_tell": 3}, "on_each_pair's_order": {"agree": 5, "disagree": 0, "too_close_to_tell": 1}, "mean_difference": -0.1, "mean_absolute_difference_as_percent_of_the_mean_size": 190.5, "mean_absolute_difference_in_changes_between_members_as_percent_of_their_mean_size": 41.5}, "rev-vdW-DF2 against r²SCAN+rVV10": {"on_each_member's_sign": {"agree": 0, "disagree": 0, "too_close_to_tell": 4}, "on_each_pair's_order": {"agree": 5, "disagree": 0, "too_close_to_tell": 1}, "mean_difference": 0.085, "mean_absolute_difference_as_percent_of_the_mean_size": 161.9, "mean_absolute_difference_in_changes_between_members_as_percent_of_their_mean_size": 34.0}, "ωB97M-V against r²SCAN+rVV10": {"on_each_member's_sign": {"agree": 0, "disagree": 0, "too_close_to_tell": 3}, "on_each_pair's_order": {"agree": 2, "disagree": 0, "too_close_to_tell": 1}, "mean_difference": 0.157, "mean_absolute_difference_as_percent_of_the_mean_size": null, "mean_absolute_difference_in_changes_between_members_as_percent_of_their_mean_size": 140.0}, "RPBE against r²SCAN+rVV10": {"on_each_member's_sign": {"agree": 0, "disagree": 1, "too_close_to_tell": 3}, "on_each_pair's_order": {"agree": 1, "disagree": 2, "too_close_to_tell": 3}, "mean_difference": 1.06, "mean_absolute_difference_as_percent_of_the_mean_size": 2014.3, "mean_absolute_difference_in_changes_between_members_as_percent_of_their_mean_size": 160.4}, "CCSD(T) on a cluster against r²SCAN+rVV10": {"on_each_member's_sign": {"agree": 0, "disagree": 0, "too_close_to_tell": 3}, "on_each_pair's_order": {"agree": 2, "disagree": 0, "too_close_to_tell": 1}, "mean_difference": 0.207, "mean_absolute_difference_as_percent_of_the_mean_size": null, "mean_absolute_difference_in_changes_between_members_as_percent_of_their_mean_size": 60.0}}}, {"quantity": "the adsorption energy, in eV", "methods_and_checks": [{"for": ["none", "with one C atom just under the site", "with one Ge atom just under the site"], "about": "Plane-wave PAW DFT on slabs in the DFT code, with no zero-point terms. A learned potential proposed the structures, r²SCAN+rVV10 converged them, and any other method is a single point on those. This sort of step hasn't been checked against measurements. Where 17 of our saddles' energies from the gas were set against experiments, mostly for small molecules on silicon and metals, r²SCAN+rVV10 was off by 0.38 eV on average (70% of their mean size), and too low in 16. On the same structures the error was 0.30 eV (55%) in rev-vdW-DF2, 0.28 eV (51%) in RPBE. RPBE has no dispersion term, so can put a state that dispersion binds, as it does a large adsorbed molecule, far too high. The methods' agreement is therefore also counted without it. A value “on a cluster” is a hybrid's on the slab, corrected to the named method on a cluster that is cut from it, and so isn't independent of that hybrid's."}, {"for": ["with one P atom just under the site"], "about": "Plane-wave PAW DFT on slabs in the DFT code, with no zero-point terms. A learned potential proposed the structures, r²SCAN+rVV10 converged them, and any other method is a single point on those. This sort of step hasn't been checked against measurements. Where 17 of our saddles' energies from the gas were set against experiments, mostly for small molecules on silicon and metals, r²SCAN+rVV10 was off by 0.38 eV on average (70% of their mean size), and too low in 16. On the same structures the error was 0.30 eV (55%) in rev-vdW-DF2, 0.28 eV (51%) in RPBE. RPBE has no dispersion term, so can put a state that dispersion binds, as it does a large adsorbed molecule, far too high. The methods' agreement is therefore also counted without it."}], "members": [{"member": "none", "r²SCAN+rVV10": -0.28, "CCSD(T) on a cluster": -0.29, "HSE06-D3(BJ)": -0.37, "rev-vdW-DF2": -0.26, "RPBE": 0.15, "ωB97M-V": -0.31}, {"member": "with one C atom just under the site", "r²SCAN+rVV10": -0.31, "CCSD(T) on a cluster": -0.31, "HSE06-D3(BJ)": -0.4, "rev-vdW-DF2": -0.29, "RPBE": 0.17, "ωB97M-V": -0.35}, {"member": "with one Ge atom just under the site", "r²SCAN+rVV10": -0.28, "CCSD(T) on a cluster": -0.29, "HSE06-D3(BJ)": -0.37, "rev-vdW-DF2": -0.25, "RPBE": 0.15, "ωB97M-V": -0.31}, {"member": "with one P atom just under the site", "note": "The program warned of one of its states in HSE06-D3(BJ).", "r²SCAN+rVV10": -0.31, "HSE06-D3(BJ)": -0.41, "rev-vdW-DF2": -0.14, "RPBE": 0.87}], "agreement": {"margin": 0.03, "all methods but CCSD(T) on a cluster and RPBE": {"on_each_member's_sign": {"agree": 4, "disagree": 0}, "on_each_pair's_order": {"agree": 0, "disagree": 2, "too_close_to_tell": 4}}, "all methods": {"on_each_member's_sign": {"agree": 0, "disagree": 4}, "on_each_pair's_order": {"agree": 0, "disagree": 2, "too_close_to_tell": 4}}, "HSE06-D3(BJ) against r²SCAN+rVV10": {"on_each_member's_sign": {"agree": 4, "disagree": 0}, "on_each_pair's_order": {"agree": 0, "disagree": 0, "too_close_to_tell": 6}, "mean_difference": -0.0925, "mean_absolute_difference_as_percent_of_the_mean_size": 31.4, "mean_absolute_difference_in_changes_between_members_as_percent_of_their_mean_size": null}, "rev-vdW-DF2 against r²SCAN+rVV10": {"on_each_member's_sign": {"agree": 4, "disagree": 0}, "on_each_pair's_order": {"agree": 0, "disagree": 0, "too_close_to_tell": 6}, "mean_difference": 0.06, "mean_absolute_difference_as_percent_of_the_mean_size": 20.3, "mean_absolute_difference_in_changes_between_members_as_percent_of_their_mean_size": null}, "ωB97M-V against r²SCAN+rVV10": {"on_each_member's_sign": {"agree": 3, "disagree": 0}, "on_each_pair's_order": {"agree": 0, "disagree": 0, "too_close_to_tell": 3}, "mean_difference": -0.0333, "mean_absolute_difference_as_percent_of_the_mean_size": 11.5, "mean_absolute_difference_in_changes_between_members_as_percent_of_their_mean_size": null}, "RPBE against r²SCAN+rVV10": {"on_each_member's_sign": {"agree": 0, "disagree": 4}, "on_each_pair's_order": {"agree": 0, "disagree": 0, "too_close_to_tell": 6}, "mean_difference": 0.63, "mean_absolute_difference_as_percent_of_the_mean_size": 213.6, "mean_absolute_difference_in_changes_between_members_as_percent_of_their_mean_size": null}, "CCSD(T) on a cluster against r²SCAN+rVV10": {"on_each_member's_sign": {"agree": 3, "disagree": 0}, "on_each_pair's_order": {"agree": 0, "disagree": 0, "too_close_to_tell": 3}, "mean_difference": -0.00667, "mean_absolute_difference_as_percent_of_the_mean_size": 2.3, "mean_absolute_difference_in_changes_between_members_as_percent_of_their_mean_size": null}}}, {"quantity": "the reaction energy, in eV", "methods_and_checks": [{"for": ["none", "with one C atom just under the site", "with one Ge atom just under the site"], "about": "Plane-wave PAW DFT on slabs in the DFT code, with no zero-point terms. A learned potential proposed the structures, r²SCAN+rVV10 converged them, and any other method is a single point on those. This sort of step hasn't been checked against measurements. Where 17 of our saddles' energies from the gas were set against experiments, mostly for small molecules on silicon and metals, r²SCAN+rVV10 was off by 0.38 eV on average (70% of their mean size), and too low in 16. On the same structures the error was 0.30 eV (55%) in rev-vdW-DF2, 0.28 eV (51%) in RPBE. RPBE has no dispersion term, so can put a state that dispersion binds, as it does a large adsorbed molecule, far too high. The methods' agreement is therefore also counted without it. A value “on a cluster” is a hybrid's on the slab, corrected to the named method on a cluster that is cut from it, and so isn't independent of that hybrid's."}, {"for": ["with one P atom just under the site"], "about": "Plane-wave PAW DFT on slabs in the DFT code, with no zero-point terms. A learned potential proposed the structures, r²SCAN+rVV10 converged them, and any other method is a single point on those. This sort of step hasn't been checked against measurements. Where 17 of our saddles' energies from the gas were set against experiments, mostly for small molecules on silicon and metals, r²SCAN+rVV10 was off by 0.38 eV on average (70% of their mean size), and too low in 16. On the same structures the error was 0.30 eV (55%) in rev-vdW-DF2, 0.28 eV (51%) in RPBE. RPBE has no dispersion term, so can put a state that dispersion binds, as it does a large adsorbed molecule, far too high. The methods' agreement is therefore also counted without it."}], "members": [{"member": "none", "r²SCAN+rVV10": -1.67, "CCSD(T) on a cluster": -1.63, "HSE06-D3(BJ)": -1.75, "rev-vdW-DF2": -1.31, "RPBE": -0.27, "ωB97M-V": -1.5}, {"member": "with one C atom just under the site", "r²SCAN+rVV10": -1.38, "CCSD(T) on a cluster": -1.3, "HSE06-D3(BJ)": -1.44, "rev-vdW-DF2": -1.05, "RPBE": -0.02, "ωB97M-V": -1.19}, {"member": "with one Ge atom just under the site", "r²SCAN+rVV10": -1.68, "CCSD(T) on a cluster": -1.63, "HSE06-D3(BJ)": -1.75, "rev-vdW-DF2": -1.32, "RPBE": -0.31, "ωB97M-V": -1.5}, {"member": "with one P atom just under the site", "note": "The program warned of one of its states in HSE06-D3(BJ).", "r²SCAN+rVV10": -1.51, "HSE06-D3(BJ)": -1.56, "rev-vdW-DF2": -1.18, "RPBE": -0.25}], "agreement": {"margin": 0.03, "all methods but CCSD(T) on a cluster and RPBE": {"on_each_member's_sign": {"agree": 4, "disagree": 0}, "on_each_pair's_order": {"agree": 5, "disagree": 0, "too_close_to_tell": 1}}, "all methods": {"on_each_member's_sign": {"agree": 3, "disagree": 0, "too_close_to_tell": 1}, "on_each_pair's_order": {"agree": 4, "disagree": 0, "too_close_to_tell": 2}}, "HSE06-D3(BJ) against r²SCAN+rVV10": {"on_each_member's_sign": {"agree": 4, "disagree": 0}, "on_each_pair's_order": {"agree": 5, "disagree": 0, "too_close_to_tell": 1}, "mean_difference": -0.065, "mean_absolute_difference_as_percent_of_the_mean_size": 4.2, "mean_absolute_difference_in_changes_between_members_as_percent_of_their_mean_size": 9.4}, "rev-vdW-DF2 against r²SCAN+rVV10": {"on_each_member's_sign": {"agree": 4, "disagree": 0}, "on_each_pair's_order": {"agree": 5, "disagree": 0, "too_close_to_tell": 1}, "mean_difference": 0.345, "mean_absolute_difference_as_percent_of_the_mean_size": 22.1, "mean_absolute_difference_in_changes_between_members_as_percent_of_their_mean_size": 11.3}, "ωB97M-V against r²SCAN+rVV10": {"on_each_member's_sign": {"agree": 3, "disagree": 0}, "on_each_pair's_order": {"agree": 2, "disagree": 0, "too_close_to_tell": 1}, "mean_difference": 0.18, "mean_absolute_difference_as_percent_of_the_mean_size": 11.4, "mean_absolute_difference_in_changes_between_members_as_percent_of_their_mean_size": 6.7}, "RPBE against r²SCAN+rVV10": {"on_each_member's_sign": {"agree": 3, "disagree": 0, "too_close_to_tell": 1}, "on_each_pair's_order": {"agree": 4, "disagree": 0, "too_close_to_tell": 2}, "mean_difference": 1.35, "mean_absolute_difference_as_percent_of_the_mean_size": 86.4, "mean_absolute_difference_in_changes_between_members_as_percent_of_their_mean_size": 40.6}, "CCSD(T) on a cluster against r²SCAN+rVV10": {"on_each_member's_sign": {"agree": 3, "disagree": 0}, "on_each_pair's_order": {"agree": 2, "disagree": 0, "too_close_to_tell": 1}, "mean_difference": 0.0567, "mean_absolute_difference_as_percent_of_the_mean_size": 3.6, "mean_absolute_difference_in_changes_between_members_as_percent_of_their_mean_size": 13.3}}}]}